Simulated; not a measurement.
{"formula": "BaY2O2", "space_group": "I4/mmm", "property": "Bader charges", "method": {"name": "r²SCAN+rVV10, with Bader's analysis of the density", "program": "our DFT code", "known_error": "In our tests on over 100 crystals, our DFT code's and VASP's mean charges of an element differed by 0.01 e in the median, and by about 0.3 e at most, in perchlorates, where our DFT code's match a calculation with all the electrons."}, "notes": ["A Bader charge is not an oxidation state: in a salt it's usually smaller, and in an alloy it also counts how the atoms share the space.", "Our own script averages the atoms' charges, and gives any maximum of the density on a bond between two like atoms of a non-metal or metalloid to those atoms.", "Electrons between the atoms, as in an electride, count as an atom's unless the density has a maximum there."], "values": {"mean_charges_e": {"Ba": 0.7, "Y": 1.16, "O": -1.51}, "mean_basin_volumes_Å3": {"Ba": 42.9, "Y": 34.4, "O": 16.1}}, "structure": {"cell": {"a": 3.961, "c": 18.321}, "sites": [["Ba", "2a", 0, 0, 0], ["Y", "4e", 0, 0, 0.3063], ["O", "4d", 0, 0.5, 0.25]], "relaxed_in": "r²SCAN+rVV10", "starting_structure": "a calculated one from the Alexandria database"}, "ground_state": {"method": "r²SCAN+rVV10", "program": "our DFT code", "energy_above_hull_meV_per_atom": 85, "magnetic_order": "none"}, "run_times": {"this_property": ["Our DFT code, r²SCAN+rVV10 single point with Bader charges (5 atoms, 675 k-points): 14 s on 4 vCPUs (AMD EPYC)."]}}